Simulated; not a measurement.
{"formula": "AgCuIn2S4", "space_group": "I-42m", "property": "point defect", "of": {"defect": "S vacancy"}, "method": {"name": "r²SCAN supercell at one k-point, searched from several starting structures in PBEsol, corrected for its size, and set against HSE06's band edges", "program": "VASP 6.6.1, with our DFT code for the band edges and the permittivity, and pydefect 0.10.1 for the correction", "known_error": "Seven anion vacancies' levels were 0.6 eV from measured ones on average; formation energies were 0.5 eV off for Schottky and Frenkel pairs, nearly all in halides, and a like calculation of neutral oxygen vacancies was 0.8 eV off."}, "notes": ["Charges from +2 to −2 were calculated, in a supercell of 48 atoms whose images lie 10.6 Å apart. There, at one mean-value k-point, away from Γ, VASP relaxed 13 defect structures with PBEsol, and then, with r²SCAN, the best at each charge that the defect held. A relaxation stops, often at its first step in the second functional, once it is predicted to gain under 4 meV more in the first or 8 meV in the second, and that gain is counted. One that runs out of steps may have up to 50 meV left. The size correction (after Kumagai and Oba) uses a static permittivity of 9.9 to 11.2 by axis, from our DFT code's perturbation theory with r²SCAN. That functional gives this crystal a direct gap of only 0.31 eV, so the permittivity is a rough one, from a coarse k-mesh that avoids the points of high symmetry.", "The remaining notes are on the crystal's structure and ground state.", "r²SCAN puts Cu's and Ag's filled d levels too high, so such a compound's gap is typically 0.6 to 1.1 eV too narrow, and can close."], "caution": "Some of these results are doubtful; see the notes after them.", "structure": {"cell": {"a": 5.681, "c": 11.296}, "sites": [["Ag", "2a", 0, 0, 0], ["Cu", "2b", 0, 0, 0.5], ["In", "4d", 0, 0.5, 0.25], ["S", "8i", 0.2316, 0.2316, 0.3803]], "relaxed_in": "r²SCAN", "starting_structure": "a calculated one from the Alexandria database"}, "values": {"host_band_gap_eV": 1.08, "stable_charges": [2, 0], "further_charges_may_be_stable": true, "transition_levels": [{"charges": "+2/0", "above_valence_band_eV": 0.11, "below_conduction_band_eV": 0.97}], "formation_energy_with_fermi_level_at_valence_band_top_eV": {"+2": 1.17, "0": 1.39, "-1": 2.83}, "formation_energy_with_fermi_level_in_mid_gap_eV": 1.39, "growth_for_these_energies": {"favours_the_defect": "most", "chemical_potentials_from_elements_at_0_K_eV": {"S": -0.69}, "in_equilibrium_with": ["the phases into which the crystal would decompose, in its place", "elemental Ag", "solid AgInS₂ from the Materials Project", "solid CuInS₂ from the Materials Project", "solid AgCuIn₁₀S₁₆ from the Materials Project"]}, "opposite_growth": {"chemical_potentials_from_elements_at_0_K_eV": {"S": -0.09}, "in_equilibrium_with": ["the phases into which the crystal would decompose, in its place", "solid AgInS₂ from the Materials Project", "solid CuInS₂ from the Materials Project", "solid AgIn₅S₈ from the Materials Project", "solid Cu₂InS₃ from Alexandria"], "adds_to_formation_energy_eV": 0.6}}, "ground_state": {"method": "r²SCAN", "program": "our DFT code", "energy_above_hull_meV_per_atom": 6, "magnetic_order": "none"}, "notes_on_the_results": {"notes": ["Aligned by the mean electrostatic potential, HSE06's valence-band top lies 0.63 eV below r²SCAN's, and its conduction-band bottom 0.13 eV above r²SCAN's, whose gap is 0.32 eV with the supercell's settings. Unless it is said below, a deep level stays put while those edges move, so its depth changes by that edge's shift.", "The level (+2/0) is where those two charges cross, but the charge +1 may be stable between them, since not every starting structure settled in the search for a distortion that traps its electron. The charge of 0 may not be stable at all, since the state at a charge of +1 may lie lower. No negative state was found to be stable in the gap (though the crossing (0/−1) lies only 0.36 eV inside the conduction band).", "At a charge of +2, its nearest Cu (at first 2.30 Å away) moves about 0.65 Å outwards, its 2 nearest In (at first 2.49 Å away) move about 0.8 Å outwards, and its nearest Ag (at first 2.55 Å away) moves about 0.55 Å outwards. At a charge of 0, its nearest Cu (at first 2.30 Å away) moves about 0.55 Å outwards, its 2 nearest In (at first 2.49 Å away) move about 0.4 Å inwards, and its nearest Ag (at first 2.55 Å away) moves about 0.85 Å inwards.", "These energies put the crystal 6 meV per atom above its competing phases of other formulas, which is within the functional's error, so it is taken as level with them, which narrows the chemical potentials' range or fixes them.", "Not every starting structure settled in the search for a distortion that traps an electron at a charge of +2, so a lower state at a charge of +1 may have been missed.", "These further numbers aren't settled. By r²SCAN's own states, at +2, +1, 0, −1 and −2, (+2/+1) lies 0.31 eV inside the conduction band. A carrier in a wide orbital is counted from its band edge there, and moves with it from r²SCAN to HSE06. The energy of so spread an electron depends on the cell. At its one k-point, the perfect crystal's lowest empty level lies 0.92 eV above the conduction-band bottom. At a charge of +1 the search for a trapped electron found one that is bound by 0.32 eV, but its level reached the gap's other edge, where this method can't follow it. The distortion that traps the electron costs 0.53 eV, so that its light would peak at 0.23 eV.", "With the Fermi level at the valence-band top, the formation energy is 4.65 eV at a charge of −2. By these runs that charge is never stable, and in a larger cell the defect may not keep it.", "The level (+2/0) lies inside r²SCAN's own valence band, and would leave the gap if it moved with that edge to HSE06's. The level (+2/0) lies so near the valence-band top that the charge +2 may not be stable."]}, "run_times": {"this_property": ["Our DFT code, r²SCAN single point (8 atoms, 75 k-points): 7 s on 4 vCPUs (AMD EPYC).", "Our DFT code, HSE06 single point (8 atoms, 75 k-points): 29 s on 16 vCPUs (AMD EPYC).", "Our DFT code, r²SCAN single point with band energies (8 atoms, 5×5×5 k-mesh, bands at 4 k-points): 8 s on 4 vCPUs (AMD EPYC).", "Our DFT code, r²SCAN DFPT permittivity and Born charges with their ground state (8 atoms, 75 k-points): 9.4 min on 4 vCPUs (AMD EPYC).", "Our DFT code, r²SCAN DFPT Γ-point phonons with their ground state (8 atoms, 75 k-points): 7.6 min on 16 vCPUs (AMD EPYC).", "pydefect, finite-size charge corrections, 21 runs: 2 to 4 s each on 4 vCPUs, summing to 50 s.", "Its runs, timed or not, include those on the perfect crystal, and any on an element, but not those behind its hull of competing phases."]}}